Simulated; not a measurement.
{"formula": "SrCuW2O8", "space_group": "P-1", "property": "orbital make-up of the electronic states", "method": {"name": "r²SCAN+U (U = 3 eV on Cu and 3 eV on W), with Löwdin's projections of the states", "program": "our DFT code", "known_error": "In our tests on eleven compounds of Cr to Ni, VASP's U, which acts on other orbitals than our DFT code's, gave the d states 1 to 9 points more of the valence edge, in one made the lowest empty state another band's, and moved the d states' centre up by up to 0.4 eV and the anion's p down by up to 0.6 in the five where those were compared, while another choice of orbitals often changes a share by 10 to 60% of itself."}, "notes": ["Our DFT code projects the states on free atoms' orbitals, made orthogonal by Löwdin's method, and our own script averages over energy, so counts and shares are approximate.", "A shell's centre is the mean energy of the middle 80% of its filled states, over all its element's atoms, and its marks are the means around their 10% and 90% points. Its count includes its share of the bonds, so a formally empty shell has one too.", "What a shell has below the lowest energy that is counted, as in the 2s bands of N, O and F, is left out, so its count can be short.", "Energies are from the valence-band top, and states are counted down to −12 eV. A shell may have gaps between its marks, so its centre is a mean and needn't be a level. Weight in a distant band can pull a mark far out, and the centre too.", "The U lowers the filled states of the shell that it acts on and raises the empty ones, so these figures depend on its size.", "The shares of the highest filled and the lowest empty state are means over any states that are degenerate with them. Those within 0.3 eV can differ, since a flatter band nearby can outweigh that state.", "The rest of the states lies in shells that aren't named, such as most elements' outer s, or in no orbital, as between the atoms. Most metals' empty p shells aren't projected on, so their neighbours' counts and shares take in part of that weight.", "The empty d shell of Sr is projected on for the shares, and not for the counts.", "The d shell of Sr is wide enough to take in part of the neighbours' states, so its weight in the filled states can be too high.", "These states are calculated without spin–orbit coupling, which would split W 5d.", "The remaining notes are on the crystal's structure and ground state.", "In our tests on ten oxides and oxychlorides of divalent Cu, the gap in r²SCAN with a U missed measured ones by 0.4 eV on average, and was from 1.0 too narrow to 0.4 too wide.", "r²SCAN+U can choose the wrong magnetic order, or give one to a crystal that really has none."], "caution": "The crystal's structure or ground state is in some doubt; see the notes after the results.", "structure": {"cell": {"a": 4.865, "b": 5.901, "c": 6.516, "alpha": 71.41, "beta": 90.37, "gamma": 68.4}, "sites": [["Sr", "1a", 0, 0, 0], ["Cu", "1f", 0.5, 0, 0.5], ["W", "2i", 0.249, 0.5253, 0.6591], ["O", "2i", 0.1599, 0.3001, 0.4843], ["O", "2i", 0.2107, 0.3313, 0.9146], ["O", "2i", 0.2947, 0.7914, 0.7151], ["O", "2i", 0.3575, 0.6968, 0.3372]], "relaxed_in": "r²SCAN+U (U = 3 eV on Cu and 3 eV on W)", "starting_structure": "a calculated one from the Alexandria database"}, "values": {"filled_shells": {"Cu 3d": {"electrons_per_atom": 9.2, "centre_eV": -3.19, "lower_mark_eV": -5.2, "upper_mark_eV": -1.4}, "W 5d": {"electrons_per_atom": 3.0, "centre_eV": -4.0, "lower_mark_eV": -5.5, "upper_mark_eV": -2.2}, "O 2p": {"electrons_per_atom": 4.9, "centre_eV": -2.43, "lower_mark_eV": -5.0, "upper_mark_eV": -0.6}}, "shares_within_0.3_eV_of_the_valence_band_top_percent": {"O 2p": 83, "Cu 3d": 12, "W 5d": 1, "Sr 4d": 1, "the rest": 3}, "shares_within_0.3_eV_of_the_conduction_band_bottom_percent": {"Cu 3d": 62, "O 2p": 23, "W 5d": 8, "the rest": 6}, "shares_of_the_highest_filled_state_percent": {"O 2p": 81, "Cu 3d": 14, "W 5d": 2, "the rest": 3}, "shares_of_the_lowest_empty_state_percent": {"Cu 3d": 64, "O 2p": 19, "W 5d": 8, "Sr 4d": 1, "the rest": 7}}, "ground_state": {"method": "r²SCAN+U", "program": "our DFT code", "energy_above_hull_meV_per_atom": 46, "magnetic_order": "antiferromagnetic"}, "notes_on_the_results": {"notes": ["The remaining notes are on the crystal's structure and ground state.", "The electrons with a U may settle in several states, and this is the lowest that a search found in this cell."]}, "run_times": {"this_property": ["Our DFT code, r²SCAN+U single point with density of states, 2 runs (24 atoms, 60 k-points, 630-point k-mesh for the density of states, spin-polarised): 2.8 to 2.9 min each on 16 vCPUs (AMD EPYC).", "Of these, the runs added for the analysis of the shells (methods run: r²SCAN+U) used 45 vCPU-minutes.", "Of these, the runs added for the analysis of the band edges (methods run: r²SCAN+U) used 46 vCPU-minutes.", "A calculation may also rest on runs that weren't added for it."]}}